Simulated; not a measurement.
{"formula": "FeSiO3", "space_group": "Ibam", "property": "the elastic constants, and the bulk, shear and Young's moduli", "method": {"name": "small strains, starting from the crystal as relaxed in RPBE", "program": "our DFT code", "run_in": "RPBE", "as_run": ["Our DFT code strained the relaxed crystal, in RPBE."], "by_quantity": ["bulk modulus: RPBE, Hill's mean"], "in_general": "The cell is strained slightly along each independent direction, its atoms are relaxed, and the elastic constants are read from the stresses, in the ground state's own method and magnetic order. The moduli are Hill's means for a dense polycrystal at 0 K. They say how a perfect crystal gives at first, and nothing of when it yields or breaks. Our DFT code, VASP or ABINIT gives the forces and stresses, and our own scripts fit the constants to them. Outside our DFT code they also relax the atoms, and they correct VASP's stress for its cutoff."}, "notes": ["Our DFT code strained the relaxed crystal, in RPBE."], "values": {"bulk_modulus_in_GPa": 84, "shear_modulus_in_GPa": 33, "Young's_modulus_in_GPa": 89}, "structure": {"cell": {"a": 9.22, "b": 10.12, "c": 5.464}, "sites": [["Fe", "8f", 0.1533, 0, 0.25], ["Si", "8j", 0.0892, 0.3016, 0], ["O", "8g", 0, 0.3412, 0.25], ["O", "8j", 0.1145, 0.1398, 0], ["O", "8j", 0.241, 0.3866, 0]], "relaxed_in": "RPBE", "starting_structure": "a measured one from the Crystallography Open Database"}, "notes_on_the_results": {"notes": ["Elastic constants in GPa (atoms relaxed under strains of about 1%, x along a and y in the plane of a and b): C₁₁ = 92.7, C₁₂ = 53.8, C₁₃ = 62.5, C₂₂ = 148, C₂₃ = 50.2, C₃₃ = 225, C₄₄ = 20.7, C₅₅ = 38.6, C₆₆ = 24.9.", "A polycrystal, by Hill's mean: bulk modulus 83.7 GPa, shear modulus 33.5 GPa, Young's modulus 88.6 GPa, Poisson's ratio 0.32."]}, "run_times": {"this_calculation": ["Our DFT code, RPBE relaxation in a fixed cell for the elastic constants, 7 runs (160 atoms, 24 k-points, spin-polarised): from 7.1 min (1 step) to 26 min (8 steps) on 16 vCPUs, summing to 1.9 h.", "Our DFT code, RPBE single point for the elastic constants (160 atoms, 24 k-points, spin-polarised): 2.9 min on 16 vCPUs (AMD EPYC).", "Together these used 32 vCPU-hours."]}}